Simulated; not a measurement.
{"formula": "Cu3VTe3S", "space_group": "R3m", "property": "dielectric response", "method": {"name": "r²SCAN perturbation theory, at 0 K", "program": "dft", "known_error": "In our tests against measurements, in r²SCAN, electronic permittivities over 5, in transition metals' compounds, were typically 16% too high (12 crystals), and static ones under 20 in those compounds were 13% off (10, mostly measured at room temperature)."}, "notes": ["In our tests on crystals that have gaps under 1.5 eV and no Pb or Bi, the electronic permittivity was up to 40% off.", "Our six compounds of Cu had electronic permittivities 15 to 38% too high.", "The indices and the reflectance, at normal incidence, hold well below the gap and above the vibrations, and the polarisability is by Clausius and Mossotti's relation. A single permittivity is a mean over directions, and the single index and the reflectance follow from the mean electronic permittivity. The principal indices are listed lowest first, and the birefringence is their spread.", "Tensors have x along a and y in the plane of a and b, and a Born tensor is that of the atom at its site's listed position, with a row for each direction of the field.", "The listed frequencies are harmonic, at Γ and transverse, with each degenerate set given once. Stability away from Γ wasn't calculated.", "The static permittivity is for a cell that keeps its shape, so it leaves out any part from a piezoelectric strain.", "The values leave out spin–orbit coupling.", "The remaining notes are on the crystal's structure and ground state.", "r²SCAN puts Cu's and Ag's filled d levels too high, so such a compound's gap is typically 0.6 to 1.1 eV too narrow, and can close."], "caution": "Some of these results are doubtful; see the notes after them.", "values": {"static_permittivity": 10.1, "electronic_permittivity": 9.48, "ionic_permittivity": 0.57, "refractive_index": 3.08, "principal_refractive_indices": [2.977, 3.128, 3.128], "birefringence": 0.151, "reflectance_below_the_gap": 0.26, "electronic_polarisability_Å3_per_formula_unit": 34.0, "static_permittivity_tensor": [[10.3, 0, 0], [0, 10.3, 0], [0, 0, 9.58]], "electronic_permittivity_tensor": [[9.78, 0, 0], [0, 9.78, 0], [0, 0, 8.86]], "born_charges_e": [{"site": "Cu", "mean": 0.2, "tensor": [[0.14, 0.03, -0.08], [0.03, 0.18, 0.04], [-0.02, 0.01, 0.27]]}, {"site": "V", "mean": 0.87, "tensor": [[0.82, 0, 0], [0, 0.82, 0], [0, 0, 0.97]]}, {"site": "Te", "mean": -0.28, "tensor": [[-0.97, 0.81, -0.59], [0.81, -0.03, 0.34], [-0.53, 0.3, 0.17]]}, {"site": "S", "mean": -0.62, "tensor": [[0.2, 0, 0], [0, 0.2, 0], [0, 0, -2.27]]}], "infrared_active_frequencies_cm-1": [73, 112, 129, 154, 156, 162, 174, 177, 217, 282, 313, 420], "permittivity_that_each_adds": [0.05, 0.22, 0.14, 0.01, 0.0, 0.01, 0.0, 0.0, 0.02, 0.02, 0.03, 0.07], "other_optical_frequencies_cm-1": [65, 175], "highest_polar_longitudinal_frequency_cm-1": 425}, "structure": {"cell": {"a": 8.055, "c": 10.308}, "sites": [["Cu", "9b", 0.1599, 0.8401, 0], ["V", "3a", 0, 0, 0.1677], ["Te", "9b", 0.1727, 0.8273, 0.2496], ["S", "3a", 0, 0, 0.9538]], "relaxed_in": "r²SCAN", "starting_structure": "a calculated one, made by putting other elements into a structure from the Materials Project or the Crystallography Open Database and relaxing it with the learned potential PET-OMat"}, "ground_state": {"method": "r²SCAN", "program": "dft", "energy_above_hull_meV_per_atom": 3, "magnetic_order": "none"}, "notes_on_the_results": {"notes": ["The k-mesh may be coarse for the vibrations. It wasn't refined further, since a small error in their forces would change the static permittivity by under 4%.", "The least direct gap is only 1.09 eV in r²SCAN, whose gaps are usually too narrow, so the electronic permittivity and the figures that grow with it may be too large. In our tests r²SCAN's ε∞ was 7% above measurement in GaAs, but 29% in Cu₂O, whose band edge has d states.", "Of the 0.57 that the ions add to the mean permittivity, 0.22 comes from the vibration at 112 cm⁻¹ (kinetic energy 66% Te and 29% Cu), 0.14 from that at 129 cm⁻¹ (62% Te and 18% Cu) and 0.07 from that at 420 cm⁻¹ (57% S and 41% V). The polar vibrations' mean frequency, weighted by what each adds and taken over inverse squares, is 124 cm⁻¹.", "The lowest optical vibration's kinetic energy is 63% Te and 37% Cu, and the highest one's 57% S and 41% V."]}, "run_times": {"this_property": ["r²SCAN DFPT Γ-point phonons, permittivity and Born charges with their ground state (8 atoms, 112 k-points, 250-point k-mesh for the density and further k-points of its own for the field's response): 66 s on 16 vCPUs (AMD EPYC)."]}}